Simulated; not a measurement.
{"formula": "BiNbO4", "space_group": "Pnna", "property": "surface energy and band edges", "of": {"face": "(1 2 1)", "termination": "O, with O at 0.51 Å and 2 O at 1.05 Å beneath it as cut"}, "method": {"name": "r²SCAN on a slab, with HSE06 for the band edges that are marked so", "program": "dft", "known_error": "In our tests on ten faces, ionisation energies were on average 0.4 eV off in HSE06 and 0.8 in r²SCAN, and up to 1.1 and 1.7 too low (MgO), and seven faces' affinities 0.3 and 0.4 eV off on average, and up to 0.9 and 1.2; the surface energy is untested."}, "notes": ["The band edges are the crystal's own, and leave out the face's states in the gap.", "The cut isn't flat, but goes round some atoms.", "The cut breaks 7.6 Bi–O (2.14 to 2.32 Å) and 3.8 Nb–O (2.18 Å) bonds per nm², besides 3.8 Bi–O (2.74 Å) contacts, for the two new faces together.", "The slab is bare and stoichiometric. A learned potential (PET-OMat) chose its cut and starting positions, from which r²SCAN relaxed it, with its middle held. A reconstruction may have been missed.", "The remaining notes are on the crystal's structure and ground state.", "With spin–orbit coupling a gap in r²SCAN is usually too narrow, so it needn't be nearer the real one than the gap without."], "caution": "Some of these results are doubtful; see the notes after them.", "structure": {"cell": {"a": 5.709, "b": 11.725, "c": 5.017}, "sites": [["Bi", "4c", 0.25, 0, 0.2183], ["Nb", "4d", 0.6514, 0.25, 0.25], ["O", "8e", 0.0826, 0.0985, 0.914], ["O", "8e", 0.1426, 0.6943, 0.0041]], "relaxed_in": "r²SCAN", "starting_structure": "a measured one from the Crystallography Open Database", "slab": {"atoms": 144, "thickness_A": 19.0, "surface_cell": {"a": 7.6, "b": 13.97, "gamma": 94.0}}}, "values": {"surface_energy_J_per_m2": 0.75, "ionisation_energy_eV": 7.42, "electron_affinity_eV": 3.95, "ionisation_energy_hse06_eV": 8.06, "electron_affinity_hse06_eV": 3.71, "gap_at_face_eV": 3.14, "filled_surface_states_above_valence_top_eV": 0.23, "empty_surface_states_below_conduction_bottom_eV": 0.1, "tensile_surface_stress_averaged_over_directions_N_per_m": 1.0, "outer_atoms_move_out_from_slab_middle_A": {"O": -0.34}}, "ground_state": {"method": "r²SCAN", "program": "dft", "energy_above_hull_meV_per_atom": 0, "magnetic_order": "none"}, "notes_on_the_results": {"notes": ["Relaxing moves O atoms by up to 1.9 Å, so the values are of a face that has rearranged, and may no longer end as it was cut.", "The surface stress isn't converged with thickness: a thinner slab gives 1.2 N/m.", "The values leave out spin–orbit coupling, which takes the crystal's gap from 3.47 to 3.25 eV, and can move both band edges.", "The remaining notes are on the crystal's structure and ground state.", "Without spin–orbit coupling, a wide gap in r²SCAN of an oxide of Bi is typically within about 10% of the measured edge of absorption."]}, "run_times": {"this_property": ["The learned potential PET-OMat, first guess at the structure, which DFT may not use (24 atoms): 9 s on 4 vCPUs (AMD EPYC).", "The learned potential PET-OMat, screening and relaxations of candidate slabs, 3 runs (at most 128 atoms): from 65 s (1 face) to 8.8 min (12 faces) on 16 vCPUs (Intel Xeon), summing to 14 min.", "r²SCAN relaxation in a fixed cell, 6 runs (cell with vacuum): from 33 s (24 atoms, 12 k-points, 6 steps) to 70 min (144 atoms, 6 k-points, 10 steps) on 16 vCPUs, summing to 2.3 h.", "r²SCAN single point, 8 runs (cell with vacuum): from 12 s (24 atoms, 16 k-points) to 6.6 min (144 atoms, 4 k-points) on 16 vCPUs, summing to 15 min.", "r²SCAN single point, 4 runs: from 17 s to 31 s (both of those: 24 atoms, 48 k-points) on 4 vCPUs, summing to 91 s.", "r²SCAN single point with band energies, 3 runs (cell with vacuum): from 47 s (48 atoms, 16 k-points, bands at 38 k-points) to 18 min (144 atoms, 6 k-points, bands at 17 k-points) on 16 vCPUs, summing to 36 min.", "r²SCAN single point with band energies, 2 runs (24 atoms, bands at 1 k-point): 17 s (18 k-points) and 19 s (24 k-points) on 4 vCPUs (AMD EPYC).", "HSE06 single point with band energies (24 atoms, 18 k-points, bands at 4 k-points): 65 s on 16 vCPUs (AMD EPYC).", "HSE06 single point (96 atoms, 2 k-points, cell with vacuum): 45 min on 32 vCPUs (AMD EPYC).", "HSE06 single point, 2 runs (cell with vacuum): 1.9 min (24 atoms, 9 k-points) and 89 min (96 atoms, 3 k-points) on 16 vCPUs (AMD EPYC).", "Together these used 102 vCPU-hours.", "These runs were for 3 cuts of its faces together."]}}